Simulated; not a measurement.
{"material": "amorphous SiO₂/largely crystalline HfO₂ with an oxide layer of 50% Ca and 50% V", "family": "dipole layers between amorphous silica and largely crystalline hafnia", "design": {"dopant": "V", "codopant": "Ca", "share": 50}, "added_cations_1e14_per_cm2": {"Ca": 3.63, "V": 3.63}, "method": "Learned potentials made this structure. NEP89 quenched the two films, and PET-MAD relaxed them, and then, with every mass set to 25 u, melted the middle of the stack at 5000 K, held it at 3200 K for 4.5 ps, cooled it to 1400 K in 9 ps and then to 100 K, and relaxed it. r²SCAN at 500 eV (PAW, Γ point, dipole correction) then relaxed it for up to 12 steps, towards 0.12 eV/Å. Atoms tagged 0 stayed where the potentials put them, and those tagged 2 moved as one body. The undoped stacks' and crystalline oxides' values were calculated beforehand in the DFT code, with the same PAW files. A threshold shift is the vacuum step of a blank, which is the same stack with a layer of HfO₂, less this stack's.", "check_against_measurements": "This method missed its check: for six elements, differences between mean shifts were 0.32 V off, where 0.25 was allowed and predicting no change gives 0.44. That supports a large change's direction, and not its size. The other quantities are unchecked. No measured shift was compared for Ca. No measured shift was compared for V.", "limits": "There is no silicon channel, gate metal or fixed charge, and the layer was put at the interface by hand. The potentials have no explicit long-range electrostatics. PET-MAD's energies favour large dipoles more than r²SCAN's do, so it probably exaggerates differences between layers. The slab's free faces can set its gap. The melt's height is fixed by an assumed volume for each oxide, which the added thickness mostly repeats.", "note": "This is one small glass. Its step scatters from glass to glass by 0.6 to 1.2 V, depending on the layer, so only the mean of many is a prediction. A state's shares are as the DFT code divides it among the atoms, and another division would give other shares.", "zero_of_the_shifts": "The blank only adds HfO₂ to HfO₂, which should shift nothing, yet its vacuum step lies 0.26 ± 0.05 V from that of the stack with no layer, for an unknown cause. So the zero of these shifts is unsure by about that much, and those from the blank were mostly more negative than the measured ones.", "threshold_shift_of_all_cells_V": {"mean": -0.454, "standard_error": 0.074, "cells": 126, "mean_from_the_stack_with_no_layer": -0.197}, "r2SCAN": {"vacuum_step_hafnia_less_silica_eV": -0.043, "slab_gap_eV": 1.606, "highest_filled_state_shares": {"O": 0.94, "Si": 0.0, "Hf": 0.05, "Ca": 0.0, "V": 0.01}, "lowest_empty_state_shares": {"O": 0.25, "Si": 0.02, "Hf": 0.0, "Ca": 0.0, "V": 0.73}, "threshold_shift_V": -0.907, "largest_force_left_eV_per_angstrom": 0.457, "dopants": {"Ca": {"effective_coordination_number": 5.18, "oxygen_bond_angstrom": 2.333, "share_of_its_oxygens_on_Si": 0.43, "share_of_its_oxygens_on_Hf": 0.48}, "V": {"effective_coordination_number": 3.98, "oxygen_bond_angstrom": 1.719, "share_of_its_oxygens_on_Si": 0.44, "share_of_its_oxygens_on_Hf": 0.38}}, "Si_O_Si_bridges": 42, "oxygens_on_one_Si": 12, "O_O_bonds": 0}, "structure_from_the_learned_potentials": {"cell_angstrom": [10.5, 10.5, 29.0], "elements": "O O O O Si O O Si O O O Si O O Si O O Si O O O O O O O O O O Si O Si O Si O O Si O Si O O O O Si O Si O O Si O O Si Si Si O O Si O O O O O Si Si O Si Si O Si Si Si O O O O O O O O O O Hf Hf Hf Hf Hf O Hf O O Hf Hf O O O O O O O O Hf O O O Hf Hf O Hf O O Hf Hf O Hf O O Hf O O O O O O Hf O O Hf Hf Hf O O Hf Hf Hf O Hf O O O O O O O O O Ca Ca O O O O O O O V V Ca V O O O O Ca O O O V", "tags": "0100001010110000100011001011011001110111011010101010100011111110001101102121212122212111221212222211221212211112222121111221121121112222111112211111111111111111111111", "positions_angstrom": [[1.927, 1.31, 7.493], [7.826, 1.731, 13.636], [3.949, 4.829, 5.722], [0.362, 1.265, 5.372], [1.901, 1.433, 5.86], [4.692, 8.739, 5.238], [6.453, 6.548, 12.084], [2.369, 4.428, 5.852], [9.802, 1.16, 11.601], [0.579, 6.617, 7.296], [3.214, 4.041, 12.048], [6.432, 6.03, 13.653], [9.398, 4.539, 7.073], [5.057, 4.369, 7.922], [8.849, 8.543, 5.918], [2.846, 0.21, 5.346], [2.559, 6.527, 13.867], [0.757, 1.27, 8.609], [10.086, 7.746, 5.196], [2.122, 8.178, 5.717], [0.516, 9.347, 11.887], [8.822, 5.882, 11.266], [7.41, 8.107, 5.285], [7.438, 3.297, 8.298], [5.774, 2.51, 9.88], [5.612, 6.641, 6.531], [4.71, 7.994, 9.44], [2.153, 8.221, 10.091], [5.364, 5.053, 6.492], [10.089, 3.719, 11.586], [3.204, 2.427, 12.422], [6.166, 9.104, 7.356], [8.04, 3.655, 6.821], [1.606, 2.016, 12.291], [0.018, 5.09, 9.38], [8.601, 8.477, 9.068], [9.86, 1.13, 7.805], [9.917, 10.322, 12.594], [3.771, 1.569, 11.139], [0.669, 2.426, 9.718], [2.357, 2.89, 5.298], [8.15, 9.951, 9.368], [7.327, 6.256, 10.772], [6.804, 4.389, 6.01], [0.39, 2.354, 11.336], [1.598, 4.3, 7.307], [4.002, 9.145, 11.781], [5.981, 8.136, 6.048], [6.38, 0.772, 11.602], [1.528, 5.65, 5.097], [5.169, 1.127, 10.551], [9.491, 1.085, 6.218], [6.095, 3.861, 9.066], [8.904, 10.156, 5.766], [3.611, 9.394, 7.544], [0.962, 7.053, 5.778], [7.142, 7.358, 14.404], [10.041, 8.132, 9.785], [7.513, 7.403, 9.659], [0.906, 10.412, 9.471], [6.57, 5.005, 10.052], [7.147, 0.41, 13.016], [3.665, 8.056, 10.695], [8.875, 8.168, 7.492], [4.966, 9.235, 8.435], [0.256, 5.11, 7.811], [3.566, 6.555, 11.388], [10.236, 5.221, 10.962], [3.306, 9.262, 5.944], [0.784, 9.014, 10.276], [5.15, 0.088, 9.325], [8.444, 2.309, 5.998], [2.452, 6.684, 23.841], [2.167, 0.286, 19.744], [2.448, 1.435, 23.844], [10.434, 0.036, 14.117], [5.95, 9.124, 23.9], [7.46, 0.246, 18.185], [4.197, 1.474, 21.89], [6.363, 2.777, 19.207], [9.451, 5.313, 22.369], [4.2, 2.728, 23.474], [0.701, 7.976, 23.471], [7.799, 3.224, 14.933], [7.699, 7.977, 23.471], [2.862, 7.993, 16.62], [0.754, 6.632, 19.758], [1.026, 8.312, 18.941], [7.699, 1.477, 21.889], [0.7, 2.726, 23.472], [7.761, 1.41, 19.714], [2.451, 9.125, 23.903], [1.438, 2.204, 15.306], [0.702, 4.198, 22.083], [0.696, 1.476, 21.888], [2.451, 3.876, 23.901], [9.449, 6.681, 23.842], [7.698, 6.727, 21.887], [2.496, 5.695, 20.265], [0.714, 1.647, 19.744], [5.948, 6.684, 23.841], [9.45, 3.872, 23.895], [4.267, 0.125, 17.676], [2.453, 0.063, 22.375], [5.865, 9.646, 18.496], [5.95, 1.435, 23.844], [5.95, 5.313, 22.37], [8.09, 2.967, 16.922], [9.442, 5.908, 20.276], [7.534, 6.306, 19.73], [9.575, 3.936, 17.906], [7.7, 9.45, 22.084], [5.95, 0.064, 22.374], [9.451, 9.121, 23.895], [5.951, 3.875, 23.898], [2.389, 4.161, 18.389], [4.198, 6.725, 21.884], [3.953, 8.581, 19.262], [5.852, 5.392, 20.234], [7.886, 5.159, 18.178], [2.329, 4.763, 16.09], [4.2, 4.198, 22.084], [4.2, 7.975, 23.471], [6.212, 10.22, 14.131], [3.915, 2.069, 13.747], [7.701, 2.728, 23.472], [4.327, 6.722, 19.693], [3.874, 6.312, 15.989], [4.2, 9.448, 22.085], [5.993, 3.04, 15.667], [2.5, 9.346, 18.042], [6.146, 3.887, 17.524], [9.452, 0.063, 22.372], [0.704, 9.449, 22.085], [2.451, 5.313, 22.371], [7.7, 4.2, 22.082], [9.906, 4.111, 15.667], [4.091, 3.221, 17.741], [5.982, 0.197, 20.26], [9.558, 0.402, 20.279], [6.574, 8.842, 16.649], [9.451, 1.431, 23.844], [0.699, 6.724, 21.887], [0.94, 10.498, 16.965], [4.185, 1.693, 15.861], [2.96, 8.76, 13.627], [3.476, 5.932, 18.096], [8.366, 9.866, 12.638], [0.842, 2.78, 17.895], [2.262, 3.007, 19.998], [2.612, 10.44, 14.997], [7.492, 4.828, 13.869], [6.36, 7.78, 19.244], [1.075, 3.942, 15.22], [2.547, 5.63, 12.448], [4.222, 1.759, 19.617], [6.235, 8.673, 15.049], [4.675, 8.127, 14.959], [0.592, 5.338, 18.244], [5.556, 5.676, 16.839], [0.993, 5.974, 11.643], [8.13, 1.432, 9.818], [4.973, 5.715, 14.203], [9.32, 2.839, 19.527], [1.222, 4.379, 13.678], [1.124, 0.507, 15.385]]}, "structure_after_r2SCAN": {"cell_angstrom": [10.5, 10.5, 29.0], "elements": "O O O O Si O O Si O O O Si O O Si O O Si O O O O O O O O O O Si O Si O Si O O Si O Si O O O O Si O Si O O Si O O Si Si Si O O Si O O O O O Si Si O Si Si O Si Si Si O O O O O O O O O O Hf Hf Hf Hf Hf O Hf O O Hf Hf O O O O O O O O Hf O O O Hf Hf O Hf O O Hf Hf O Hf O O Hf O O O O O O Hf O O Hf Hf Hf O O Hf Hf Hf O Hf O O O O O O O O O Ca Ca O O O O O O O V V Ca V O O O O Ca O O O V", "tags": "0100001010110000100011001011011001110111011010101010100011111110001101102121212122212111221212222211221212211112222121111221121121112222111112211111111111111111111111", "positions_angstrom": [[1.927, 1.31, 7.493], [7.541, 1.636, 13.767], [3.949, 4.829, 5.722], [0.362, 1.265, 5.372], [1.901, 1.433, 5.86], [4.692, 8.739, 5.238], [6.383, 6.624, 11.986], [2.369, 4.428, 5.852], [9.669, 1.216, 11.526], [0.579, 6.617, 7.296], [3.096, 3.991, 12.15], [5.998, 6.009, 13.461], [9.398, 4.539, 7.073], [5.057, 4.369, 7.922], [8.849, 8.543, 5.918], [2.846, 0.21, 5.346], [2.205, 6.739, 13.861], [0.757, 1.27, 8.609], [10.086, 7.746, 5.196], [2.122, 8.178, 5.717], [0.438, 9.424, 11.878], [8.858, 5.967, 11.29], [7.41, 8.107, 5.285], [7.438, 3.297, 8.298], [5.724, 2.53, 9.862], [5.612, 6.641, 6.531], [4.686, 8.019, 9.453], [2.104, 8.221, 10.105], [5.364, 5.053, 6.492], [10.022, 3.756, 11.532], [3.083, 2.371, 12.39], [6.166, 9.104, 7.356], [8.04, 3.655, 6.821], [1.483, 1.964, 12.263], [-0.013, 5.122, 9.371], [8.579, 8.484, 9.059], [9.86, 1.13, 7.805], [9.768, 10.388, 12.519], [3.648, 1.62, 11.027], [0.663, 2.442, 9.695], [2.357, 2.89, 5.298], [8.106, 9.953, 9.342], [7.359, 6.273, 10.761], [6.804, 4.389, 6.01], [0.302, 2.392, 11.296], [1.598, 4.3, 7.307], [3.903, 9.2, 11.756], [5.981, 8.136, 6.048], [6.264, 0.805, 11.581], [1.528, 5.65, 5.097], [5.071, 1.154, 10.516], [9.491, 1.085, 6.218], [6.096, 3.872, 9.072], [8.904, 10.156, 5.766], [3.611, 9.394, 7.544], [0.962, 7.053, 5.778], [6.557, 7.224, 14.458], [10.011, 8.16, 9.785], [7.506, 7.388, 9.608], [0.909, 10.419, 9.466], [6.638, 4.986, 10.056], [6.974, 0.344, 12.992], [3.622, 8.078, 10.697], [8.875, 8.168, 7.492], [4.966, 9.235, 8.435], [0.256, 5.11, 7.811], [3.586, 6.567, 11.348], [10.29, 5.282, 10.983], [3.306, 9.262, 5.944], [0.749, 9.035, 10.276], [5.128, 0.115, 9.287], [8.444, 2.309, 5.998], [1.845, 7.013, 23.815], [1.572, 0.611, 19.721], [1.841, 1.764, 23.818], [10.226, 0.172, 14.04], [5.342, 9.453, 23.873], [6.88, 0.518, 18.121], [3.59, 1.804, 21.863], [5.781, 3.071, 19.122], [8.843, 5.642, 22.343], [3.593, 3.057, 23.448], [0.094, 8.306, 23.445], [7.332, 3.24, 14.928], [7.092, 8.306, 23.445], [2.319, 8.251, 16.722], [0.138, 6.935, 19.737], [0.449, 8.622, 18.96], [7.092, 1.806, 21.863], [0.093, 3.056, 23.446], [7.156, 1.701, 19.666], [1.843, 9.454, 23.877], [1.227, 2.365, 15.371], [0.094, 4.527, 22.057], [0.089, 1.805, 21.861], [1.843, 4.205, 23.875], [8.842, 7.01, 23.815], [7.09, 7.056, 21.86], [1.892, 6.021, 20.211], [0.103, 1.977, 19.729], [5.341, 7.013, 23.815], [8.843, 4.202, 23.868], [3.702, 0.422, 17.688], [1.845, 0.392, 22.348], [5.295, 9.925, 18.457], [5.342, 1.764, 23.818], [5.343, 5.642, 22.344], [7.551, 3.249, 16.92], [8.834, 6.164, 20.225], [6.926, 6.576, 19.697], [9.001, 4.247, 17.886], [7.092, 9.779, 22.057], [5.343, 0.393, 22.348], [8.843, 9.45, 23.869], [5.343, 4.204, 23.872], [1.827, 4.471, 18.377], [3.591, 7.054, 21.858], [3.376, 8.903, 19.296], [5.249, 5.691, 20.214], [7.239, 5.458, 18.112], [1.717, 5.052, 16.143], [3.592, 4.527, 22.058], [3.592, 8.304, 23.445], [6.011, 10.0, 13.958], [3.766, 1.786, 13.656], [7.093, 3.057, 23.446], [3.739, 7.044, 19.726], [3.178, 6.612, 15.997], [3.593, 9.777, 22.059], [5.506, 3.133, 15.637], [1.93, 9.669, 18.111], [5.563, 4.154, 17.418], [8.844, 0.392, 22.346], [0.097, 9.778, 22.059], [1.843, 5.642, 22.345], [7.092, 4.529, 22.056], [9.413, 4.16, 15.527], [3.51, 3.501, 17.691], [5.406, 0.494, 20.214], [8.958, 0.723, 20.235], [5.955, 8.957, 16.617], [8.843, 1.76, 23.818], [0.092, 7.053, 21.861], [0.363, 10.746, 16.949], [3.655, 1.909, 15.87], [2.513, 9.088, 13.449], [3.064, 6.175, 18.091], [8.236, 9.882, 12.532], [0.259, 3.094, 17.863], [1.678, 3.322, 19.976], [2.237, 10.51, 15.166], [6.949, 4.74, 13.749], [5.75, 8.051, 19.216], [0.622, 4.062, 15.225], [2.732, 5.707, 12.588], [3.647, 2.063, 19.59], [5.712, 8.616, 15.027], [4.11, 8.213, 14.824], [0.022, 5.662, 18.203], [4.924, 5.825, 16.461], [1.102, 5.912, 11.632], [8.016, 1.434, 9.803], [4.414, 5.719, 13.644], [8.731, 3.163, 19.496], [0.973, 4.428, 13.717], [0.772, 0.685, 15.4]]}, "run_times": ["melt and quench of 2 cells with the learned potential PET-MAD, 64 runs (166 atoms): 2,355 to 5,177 s each on 4 vCPUs (AMD EPYC, Intel Xeon).", "r²SCAN relaxation, 128 runs (166 atoms): 123 to 894 s each on 16 vCPUs (AMD EPYC, Intel Xeon).", "HSE06 single point, 4 runs (166 atoms): 862 to 1,132 s each on 16 vCPUs (Intel Xeon)."]}